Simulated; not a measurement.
{"formula": "LaCuO2", "space_group": "R-3m", "property": "relaxed structure and ground state", "method": {"name": "PBE", "program": "dft", "in_general": "The crystal is relaxed with density functional theory in a plane-wave PAW code, using PBE, a GGA functional, with spin. DFT starts from a learned potential's guess (PET-MAD or PET-OMat) where that lies near the starting structure, and from the starting structure too where the guess goes far. A few collinear magnetic orders are tried wherever a moment survives, and the relaxation keeps the starting symmetry unless such an order lowers it. All this is at 0 K, for perfectly ordered crystals, without zero-point energy, spin–orbit coupling, a Hubbard U or long-range dispersion forces."}, "structure": {"cell": {"a": 3.866, "c": 17.031}, "sites": [["La", "3a", 0, 0, 0], ["Cu", "3b", 0, 0, 0.5], ["O", "6c", 0, 0, 0.3934]], "relaxed_in": "PBE", "starting_structure": "a measured one from the Crystallography Open Database", "before_relaxation": {"space_group": "R-3m", "cell": {"a": 3.83, "c": 17.1}, "sites": [["La", "3a", 0, 0, 0], ["Cu", "3b", 0, 0, 0.5], ["O", "6c", 0, 0, 0.392]]}}, "values": {"volume_Å3_per_atom": 18.37, "density_g_per_cm3": 5.3, "formation_energy_eV_per_atom": -2.311, "band_gap_eV": 2.49, "least_direct_gap_eV": 2.51, "magnetic_order": "none"}, "measured": ["Measured at an unlisted temperature: a = 3.830 Å and c = 17.100 Å (Haas and Kordes, Zeitschrift für Kristallographie 129, 259, 1969; COD 9008169). The relaxed volume is 1.5% larger. In the measured cell, the relaxed fractional coordinates put every atom within 0.03 Å of its measured place."], "notes_on_the_results": {"notes": ["Relaxed LaCuO₂: space group R-3m, 4 atoms in the primitive cell, 18.37 Å³ per atom, 5.30 g/cm³", "Neighbours: La has 6 O at 2.46 Å. Cu has 2 O at 1.81 Å (180° apart). O has 1 Cu at 1.81 Å and 3 La at 2.46 Å. The shortest La–Cu distance is 3.61 Å, La–La 3.87 Å and Cu–Cu 3.87 Å.", "Formation energy: −2.311 eV per atom, from double hcp La (space group P6_3/mmc), fcc Cu (space group Fm-3m) and O₂ molecules.", "Magnetism: no moments survive from a start with parallel spins.", "Band gap (PBE): 2.49 eV, indirect, from the zone-boundary point k = (0, 0, 1.5) to the zone-boundary point k = (0.5, 0, 0.5). The least direct gap is 2.51 eV, at the zone-boundary point k = (0.5, 0, 0.5). Here k is in the reciprocal axes of the conventional cell."]}, "run_times": {"this_calculation": ["PBE single point, 2 runs (4 atoms): 4 s (196 k-points, spin-polarised) and 4 s (500 k-points) on 4 vCPUs (AMD EPYC).", "PBE relaxation (4 atoms, 196 k-points, 5 steps): 5 s on 4 vCPUs (AMD EPYC).", "PBE single point with band energies, 2 runs (4 atoms, 196 k-points): 3 s (bands at 8 k-points) and 4 s (bands at 100 k-points) on 4 vCPUs (AMD EPYC).", "Together these used 80 vCPU-seconds."]}}